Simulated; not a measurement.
{"formula": "Ba2Au6AlBi", "space_group": "R-3m", "property": "relaxed structure and formation energy", "method": {"name": "r²SCAN", "program": "our DFT code", "known_error": "On alloys and other crystals with few anions or none in our tests, it missed measured formation enthalpies by 0.05 eV per atom and volumes by 1.5% on average. Its competing phases and elements may have used any of our builds. Put on one zero, their energies agreed within 0.13 meV per atom in nine of ten, but about one magnetic run in fifty ended in another state."}, "notes": ["A learned potential took the relaxation's first steps, and DFT finished it. No distortion of lower symmetry was looked for, except any that an order of spins or orbitals brings, so the crystal may be unstable against one.", "The values with spin–orbit coupling rest on a further run, with no atom moved. All the others leave it out. In our tests on six compounds, our DFT code and VASP differed by 0.01 eV per atom on average in the coupling's effect on the formation energy.", "The hull is built from a list of measured and predicted phases of these elements, in the same method. Most of those were relaxed by a learned potential and then loosely by DFT, which in a few left the potential's cell as it was.", "In our tests the cohesive energies of 22 transition metals missed by 0.4 eV per atom on average, and a compound carries its elements' errors in proportion.", "Without spin–orbit coupling, which lowers free atoms of Tl, Pb, Bi and Po, the cohesive energy is too high.", "The states at the Fermi level are averaged over about 0.1 eV.", "A label such as Ba1 counts that element's sites, in the structure's order.", "The formation energy is relative to bcc Ba, fcc Au, fcc Al and rhombohedral Bi.", "Our list of phases has no other structure of this formula, so none was compared."], "structure": {"cell": {"a": 6.806, "c": 38.674}, "sites": [["Ba", "6c", 0, 0, 0.1122], ["Ba", "6c", 0, 0, 0.2787], ["Au", "18h", 0.1352, 0.8648, 0.1922], ["Au", "18h", 0.1401, 0.8599, 0.6415], ["Al", "3a", 0, 0, 0], ["Al", "3b", 0, 0, 0.5], ["Bi", "6c", 0, 0, 0.4221]], "relaxed_in": "r²SCAN", "before_relaxation": {"source": "a calculated one from the Alexandria database", "space_group": "R-3m", "cell": {"a": 6.879, "c": 38.959}, "sites": [["Ba", "6c", 0, 0, 0.1127], ["Ba", "6c", 0, 0, 0.279], ["Au", "18h", 0.1358, 0.8642, 0.1929], ["Au", "18h", 0.1411, 0.8589, 0.6408], ["Al", "3a", 0, 0, 0], ["Al", "3b", 0, 0, 0.5], ["Bi", "6c", 0, 0, 0.4223]]}}, "values": {"formation_energy_eV_per_atom": -0.604, "energy_above_hull_meV_per_atom": 71, "cohesive_energy_eV_per_atom": 3.65, "band_gap_eV": 0.0, "states_at_fermi_level_per_eV_per_atom": 0.34, "unenhanced_sommerfeld_coefficient_mJ_per_K2_per_mol_of_atoms": 0.8, "density_g_per_cm3": 10.87, "volume_Å3_per_atom": 25.86, "magnetic_order": "none", "formation_energy_with_spin_orbit_eV_per_atom": -0.587, "band_gap_with_spin_orbit_eV": 0.0, "states_at_fermi_level_with_spin_orbit_per_eV_per_atom": 0.37, "dimensions_of_bonding": 3, "is_polar": false, "nearest_neighbours_Å": {"Au–Al": 2.48, "Au–Bi": 2.96, "Ba–Au": 3.48}, "neighbours": {"Ba1": "12 Au (3 at 3.48, 6 at 3.60 and 3 at 4.07 Å), 3 Bi at 4.03 Å, 4 Al (1 at 4.34 and 3 at 4.46 Å) and 3 Ba at 4.52 Å", "Ba2": "12 Au (3 at 3.50, 6 at 3.60 and 3 at 3.70 Å), 3 Bi at 4.14 Å, 3 Al at 4.46 Å and 3 Ba at 4.52 Å", "Au1": "1 Al at 2.54 Å, 4 Au (2 at 2.76 and 2 at 3.06 Å), 1 Bi at 3.09 Å and 4 Ba (1 at 3.48, 2 at 3.60 and 1 at 3.70 Å)", "Au2": "1 Al at 2.48 Å, 4 Au (2 at 2.86 and 2 at 3.00 Å), 1 Bi at 2.96 Å and 4 Ba (1 at 3.50, 2 at 3.60 and 1 at 4.07 Å) [2 more Au at 3.95 Å]", "Al1": "6 Au at 2.48 Å", "Al2": "6 Au at 2.54 Å and 2 Bi at 3.01 Å", "Bi": "6 Au (3 at 2.96 and 3 at 3.09 Å), 1 Al at 3.01 Å and 6 Ba (3 at 4.03 and 3 at 4.14 Å)"}, "lowest_mixture_of_other_formulas": [{"formula": "BaAu5Al2", "space_group": "Pnma", "share_of_atoms": 0.4, "formation_energy_eV_per_atom": -0.625, "structure_is_by_analogy": true}, {"formula": "BaAu5", "space_group": "P6/mmm", "share_of_atoms": 0.3, "formation_energy_eV_per_atom": -0.486, "structure_is_from": "the Materials Project"}, {"formula": "BaAuBi", "space_group": "P6_3/mmc", "share_of_atoms": 0.3, "formation_energy_eV_per_atom": -0.934}], "energy_above_that_mixture_meV_per_atom": 71}, "notes_on_the_results": {"notes": ["No lower state came from starting with parallel spins."]}, "run_times": {"relaxation_and_ground_state": ["The learned potential PET-MAD, first guess at the structure, which DFT may not use (20 atoms): 17 s on 4 vCPUs (AMD EPYC).", "Our DFT code, r²SCAN single point, 2 runs (20 atoms): 15 s (75 k-points, light settings) and 21 s (25 k-points, spin-polarised) on 4 vCPUs (Intel Xeon).", "Our DFT code, r²SCAN single point, 3 runs (20 atoms): from 16 s (75 k-points, spin-polarised, light settings) to 23 s (242 k-points) on 16 vCPUs (Intel Xeon), summing to 61 s.", "Our DFT code, r²SCAN relaxation (20 atoms, 100 k-points, 5 steps): 24 s on 16 vCPUs (Intel Xeon).", "Our DFT code, r²SCAN single point with band energies (20 atoms, 100 k-points, bands at 50 k-points): 35 s on 16 vCPUs (Intel Xeon).", "Our DFT code, r²SCAN single point with density of states (20 atoms, 49 k-points, 392-point k-mesh for the density of states): 31 s on 16 vCPUs (Intel Xeon).", "Our DFT code, r²SCAN+SOC single point with density of states (20 atoms, 49 k-points, 392-point k-mesh for the density of states): 65 s on 16 vCPUs (Intel Xeon).", "Together these used 61 vCPU-minutes."]}}